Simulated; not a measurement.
{"formula": "LiPbPuBr6", "space_group": "P-31c", "property": "band gap", "method": {"name": "HSE06, without phonons or spin–orbit coupling", "program": "dft", "known_error": "We have no test on such magnets, and in our tests on four magnetic dioxides of actinides HSE06 missed the measured gap by 0.3 eV on average."}, "notes": ["The least direct gap is taken within one spin.", "HSE06's band edges were sought on its k-mesh, at points where the ground state's bands lie at or near their edges, and where its own levels pointed to a narrower gap. So a place that symmetry doesn't fix is usually taken from those bands, and is only rough.", "Spin–orbit coupling, which is left out, splits a partly filled f shell, and may change this gap markedly.", "Coordinates of k are in the reciprocal axes of the conventional cell.", "The remaining notes are on the crystal's structure and ground state.", "A partly filled 5f shell has several states in r²SCAN, and a calculation can end in one that is up to 0.1 eV per atom above the lowest, with another gap and another ranking of the magnetic orders.", "r²SCAN puts the filled 5f levels of plutonium too high and the empty ones too low, so the real gap may be much wider than r²SCAN's, as it was by 1.5 to 2 eV in our tests of three dioxides.", "r²SCAN+rVV10 can choose the wrong magnetic order, or give one to a crystal that really has none."], "caution": "The crystal's structure or ground state is in some doubt; see the notes after the results.", "structure": {"cell": {"a": 7.131, "c": 13.001}, "sites": [["Li", "2c", "1/3", "2/3", 0.25], ["Pb", "2b", 0, 0, 0], ["Pu", "2d", "2/3", "1/3", 0.25], ["Br", "12i", 0.0153, 0.3609, 0.1281]], "relaxed_in": "r²SCAN+rVV10", "starting_structure": "a calculated one from the Alexandria database"}, "values": {"band_gap_eV": 3.29, "gap_type": "indirect", "valence_top_at": "near k = (0.33, 0, 0)", "conduction_bottom_at": "M", "least_direct_gap_eV": 3.32, "least_direct_gap_at": "near k = (0.33, 0, 0)", "band_gap_with_spin_orbit_eV": null}, "ground_state": {"method": "r²SCAN+rVV10", "program": "dft", "energy_above_hull_meV_per_atom": 37, "band_gap_eV": 1.06, "band_gap_with_spin_orbit_eV": 0.88, "magnetic_order": "ferromagnetic", "kind_of_order_is_decided_in_this_method": false}, "notes_on_the_results": {"notes": ["At their nearest, the two edges' k-points lie 0.17 Å⁻¹ apart.", "Both edges belong to the majority spin.", "HSE06 with spin–orbit coupling isn't set up here for magnets. The change that the coupling makes in r²SCAN+rVV10 would leave a gap of 3.11 eV, but what it does to this partly filled shell there needn't hold in HSE06.", "The remaining notes are on the crystal's structure and ground state.", "The ground state's moments on plutonium are the spins alone, without the orbital moments that spin–orbit coupling brings. The real moments on plutonium, and their order, may be quite different, or they may vanish.", "The magnetic order is undecided, since the lowest states are too close to rank with confidence. The spins lie 7.1 Å or more apart and hardly couple, so they would be paramagnetic at all but the lowest temperatures.", "A distortion to a lower symmetry strains the crystal by up to 0.5%, which is averaged out in the structure that is given."]}, "run_times": {"this_property": ["HSE06 single point with band energies, 2 runs (18 atoms, 18 k-points, bands at 5 k-points, spin-polarised): 6.0 to 7.2 min each on 32 vCPUs (Intel Xeon).", "PBEsol+U single point, 2 runs (18 atoms, 4 k-points, spin-polarised): 23 to 39 s each on 4 vCPUs (Intel Xeon).", "PBEsol+U search for the lowest filling of the orbitals (18 atoms, 4 k-points, spin-polarised, light settings): 1.8 min on 4 vCPUs (Intel Xeon).", "Together these used 7.2 vCPU-hours."]}}